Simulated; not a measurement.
{"formula": "NbVGa", "space_group": "Imma", "property": "relaxed structure and formation energy", "method": {"name": "r²SCAN", "program": "dft", "known_error": "On magnetic metals in our tests, it missed measured formation enthalpies by 0.08 eV per atom and volumes by 2% on average. Its competing phases and elements may have used any of our builds. Put on one zero, their energies agreed within 0.13 meV per atom in nine of ten, but about one magnetic run in fifty ended in another state."}, "notes": ["A learned potential took the relaxation's first steps, and DFT finished it. No distortion of lower symmetry was looked for, except any that an order of spins or orbitals brings, so the crystal may be unstable against one.", "The hull is built from a list of measured and predicted phases of these elements, in the same method. Most of those were relaxed by a learned potential and then loosely by DFT, which in a few left the potential's cell as it was.", "In our tests the cohesive energies of 22 transition metals missed by 0.4 eV per atom on average, and a compound carries its elements' errors in proportion.", "The states at the Fermi level are averaged over about 0.1 eV.", "The formation energy is relative to bcc Nb, bcc V and α-Ga.", "Our list of phases has no other structure of this formula, so none was compared."], "caution": "Some of these results are doubtful; see the notes after them.", "structure": {"cell": {"a": 4.909, "b": 5.134, "c": 7.293}, "sites": [["Nb", "4e", 0, 0.25, 0.6271], ["V", "4c", 0.25, 0.25, 0.25], ["Ga", "4a", 0, 0, 0]], "relaxed_in": "r²SCAN", "before_relaxation": {"source": "a calculated one from the Alexandria database", "space_group": "Imma", "cell": {"a": 4.915, "b": 5.171, "c": 7.318}, "sites": [["Nb", "4e", 0, 0.25, 0.6266], ["V", "4c", 0.25, 0.25, 0.25], ["Ga", "4a", 0, 0, 0]]}}, "values": {"formation_energy_eV_per_atom": -0.3, "energy_above_hull_meV_per_atom": 73, "cohesive_energy_eV_per_atom": 4.95, "band_gap_eV": 0.0, "states_at_fermi_level_per_eV_per_atom": 0.63, "unenhanced_sommerfeld_coefficient_mJ_per_K2_per_mol_of_atoms": 1.48, "density_g_per_cm3": 7.72, "volume_Å3_per_atom": 15.32, "magnetic_order": "antiferromagnetic", "kind_of_order_is_decided_in_this_method": true, "net_moment_μB_per_formula_unit": 0.0, "dimensions_of_bonding": 3, "is_polar": false, "nearest_neighbours_Å": {"V–V": 2.45, "V–Ga": 2.55, "Nb–Ga": 2.92}, "neighbours": {"Nb": "6 Ga (4 at 2.92 and 2 at 3.01 Å), 6 V (4 at 2.98 and 2 at 3.01 Å) and 4 Nb (2 at 3.04 and 2 at 3.17 Å)", "V": "2 V at 2.45 Å, 4 Ga at 2.55 Å and 6 Nb (4 at 2.98 and 2 at 3.01 Å) [icosahedron]", "Ga": "4 V at 2.55 Å, 2 Ga at 2.57 Å and 6 Nb (4 at 2.92 and 2 at 3.01 Å) [icosahedron]"}, "lowest_mixture_of_other_formulas": [{"formula": "Nb3Ga2", "space_group": "P4/mbm", "share_of_atoms": 0.556, "formation_energy_eV_per_atom": -0.449, "structure_is_from": "the Materials Project"}, {"formula": "V3Ga", "space_group": "Fm-3m", "share_of_atoms": 0.444, "formation_energy_eV_per_atom": -0.278, "structure_is_from": "our own calculations"}], "energy_above_that_mixture_meV_per_atom": 73}, "notes_on_the_results": {"notes": ["DFT often gives a metal weak moments that the real one lacks, so this one's may not be real."]}, "run_times": {"relaxation_and_ground_state": ["The learned potential PET-OMat, first guess at the structure, which DFT may not use (6 atoms): 9 s on 4 vCPUs (AMD EPYC).", "r²SCAN single point, 7 runs (6 atoms): from 8 s (5×5×5 k-mesh, spin-polarised) to 27 s (8×8×8 k-mesh, spin-polarised, light settings) on 4 vCPUs (AMD EPYC), summing to 91 s.", "r²SCAN single point, 6 runs (12 atoms, spin-polarised): from 9 s (256 k-points, light settings) to 29 s (500 k-points) on 16 vCPUs (AMD EPYC), summing to 88 s.", "r²SCAN relaxation, 2 runs (6 atoms, 432 k-points, 6 steps): 15 to 17 s each on 4 vCPUs (AMD EPYC).", "r²SCAN relaxation, 2 runs: 11 s (6 atoms, 10×10×10 k-mesh, 4 steps) and 36 s (12 atoms, 500 k-points, spin-polarised, 5 steps) on 16 vCPUs (AMD EPYC).", "r²SCAN single point with band energies (12 atoms, 500 k-points, bands at 220 k-points, spin-polarised): 37 s on 16 vCPUs (AMD EPYC).", "Together these used 55 vCPU-minutes."]}}